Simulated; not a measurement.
{"formula": "RbOH·H2O", "space_group": "Cmc2_1", "property": "lattice thermal conductivity", "of": {"temperature_K": 600}, "method": {"name": "the phonons' Boltzmann equation with three-phonon, four-phonon and isotope scattering, and wave-like tunnelling between branches, on forces from r²SCAN", "program": "The DFT code, phono3py 4.13 and FourPhonon 1.3, with our own scripts for the force constants", "known_error": "In our tests near 300 K, some in PBEsol, crystals that were too anharmonic for this method or had imaginary modes came out at 0.3 to 4 times the measured value."}, "notes": ["The crystal is taken as perfectly ordered, and any mixing of its elements on one kind of site, as in a solid solution, would usually lower the conductivity, and greatly if their masses differ widely.", "An element's sites are numbered in the order in which the structure lists them.", "Wavevectors q are in the reciprocal axes of the conventional cell.", "The remaining notes are on the crystal's structure and ground state.", "The gap in r²SCAN is typically 20 to 30% too narrow, by our tests."], "caution": "Some of these results are doubtful; see the notes after them.", "structure": {"cell": {"a": 4.225, "b": 10.909, "c": 5.973}, "sites": [["Rb", "4a", 0, 0.1526, 0], ["O", "4a", 0, 0.1592, 0.4905], ["O", "4a", 0, 0.4666, 0.1015], ["H", "4a", 0, 0.4892, 0.2582], ["H", "8b", 0.1914, 0.1088, 0.5355]], "relaxed_in": "r²SCAN", "starting_structure": "a calculated one from the Materials Project"}, "values": {"conductivity_W_per_m_K": null}, "ground_state": {"method": "r²SCAN", "program": "dft", "energy_above_hull_meV_per_atom": 0, "magnetic_order": "none"}, "notes_on_the_results": {"notes": ["The conductivity isn't settled, since in displacements as large as thermal motion's at 600 K the cubic forces are 36.4% of the harmonic ones, and we trust force constants of the lattice at rest only up to 30%. The fitted force constants give no imaginary phonon.", "Its phonons' widths are on average 52.1% of their frequencies, counting none as over 100%, where we trust this perturbation theory only up to 8%. Without four-phonon scattering, whose calculated rates are unsure once they are so high, the mean width would be 11.2%. The solution itself came to 2.84 W/(m K), as a mean over directions. That and the figures below may be far off, and count as no values. In our tests, crystals that were too anharmonic mostly came out at 0.4 to 0.9 times their measured conductivities, but CuI at 4 times. The force constants were fitted to the forces in 118 randomly displaced supercells, with Born charges found by perturbation theory with r²SCAN.", "By direction, the solution came to 3.01 W/(m K) along a, 1.60 along b and 3.91 along c.", "The heat capacity is 2.54 MJ/(m³ K). In displacements as large as classical thermal motion's, the cubic forces are 36% of the harmonic ones. The strongest bonds set that figure, which says little of a loosely held atom. Over all the modes, most of which carry little heat, the phonons' widths are on average 52.1% of their frequencies, and would be 11.2% without four-phonon scattering. Four-phonon collisions make 56% of the scattering of those that carry the heat.", "Half of the heat is carried by phonons below 37 cm⁻¹, and nine tenths below 149, in a spectrum that reaches 3699 and whose widest gap runs from 1748 to 2623. Half is carried by free paths of over 1.9 nm, in modes that hold 0.85% of the heat capacity. Half is carried by phonons that are faster than 1.9 km/s, and half by those that live longer than 0.84 ps. These medians follow whichever modes still carry the heat, so more scattering can raise them. Those figures are of the mean over directions. In the worst one, half of the heat is carried by modes that hold 0.18% of the heat capacity, and the carriers' velocities have a median component that way of 1.7 km/s, and their lifetimes a median of 1.3 ps. In the best, those are 0.65%, 1.4 km/s and 0.72 ps.", "By frequency, in steps of 50 cm⁻¹ from zero, the shares of the heat are 69, 19, 3, 2, 0, 2 and 3%, with 4% above 350. By branch, counted from the lowest at each wavevector, the first 6 carry 34, 28, 16, 2, 5 and 2%, and the other 30 together 13%.", "These are the 8 modes with the largest shares of the heat on this mesh of 770 wavevectors, each with its number of equivalent wavevectors, its frequency, speed and lifetime, and their joint share: branch 1 at q = (1/11, 1/5, 1/7), ×8, 20 cm⁻¹, 1.9 km/s, 4.2 ps, 3.4%; branch 2 at q = (1/11, 1/5, 0), ×4, 17 cm⁻¹, 2.0 km/s, 7.1 ps, 3.2%; branch 1 at q = (0, 1/5, 0), ×2, 10 cm⁻¹, 1.7 km/s, 16 ps, 2.6%; branch 1 at q = (1/11, 0, 0), ×2, 12 cm⁻¹, 1.6 km/s, 13 ps, 2.4%; branch 1 at q = (0, 0, 1/7), ×2, 10 cm⁻¹, 1.3 km/s, 17 ps, 2.3%; branch 1 at q = (0, 1/5, 1/7), ×4, 20 cm⁻¹, 2.4 km/s, 2.9 ps, 2.2%; branch 2 at q = (0, 0, 1/7), ×2, 13 cm⁻¹, 1.6 km/s, 9.9 ps, 2.1%; branch 3 at q = (0, 1/5, 1/7), ×4, 36 cm⁻¹, 3.5 km/s, 1.3 ps, 2.1%. The modes nearest Γ also stand for the longer waves that the mesh misses, so their shares, and those of the lowest frequencies, depend on the mesh. The four-phonon rates are sampled at random, so the lifetime and share of a mode that is scattered mostly that way can be far off.", "It would be 13% higher without four-phonon scattering, the same with one isotope of each element, and the same by relaxation times, which treat every collision as resisting the flow. Tunnelling between modes gives 93% of it, or 2.6 W/(m K), which is left out of the shares of the heat above. In grains of 100 nm, whose walls scatter every phonon, it is 2.83 W/(m K), or 100% as much. That includes 2.6 W/(m K) of tunnelling, which was calculated again with the walls' scattering added to the modes' widths. Of the heat in those grains, tunnelling aside, half is carried below 38 cm⁻¹ and nine tenths below 174, and the lowest three branches carry 77%. With tunnelling, the conductivity within such a grain is 3.00 W/(m K) along a, 1.59 along b and 3.90 along c. Tunnelling isn't calculated again for the mean values without four-phonon scattering and with one isotope of each element, but is held at 2.6 W/(m K).", "By the fitted force constants, the lowest optical mode at Γ is 50 cm⁻¹, moving the atoms mostly along a, with 80% of its kinetic energy on Rb and 18% on O; and the lowest mode of the waves that double the cell, at q = (0, 0, 1/2), is 35 cm⁻¹, moving the atoms mostly along a, with 75% of its kinetic energy on Rb and 23% on O (12% on O1 and 11% on O2). Under 40 cm⁻¹ the fit can be off by tens of cm⁻¹, and can hide a weak instability. A mode can be low because its atoms are heavy, so these shares needn't show which atom is held most loosely.", "At 600 K its phonons are strongly damped. Heat then also shifts their frequencies, which is left out, and can change the value by a third or more. The widths and the four-phonon share may be too high, and the conductivity too low, since the crystal has stiff bonds, with phonons up to 3699 cm⁻¹, and where such bonds swing, as in a molecular ion, this method can overstate four-phonon scattering. Hydrogen's zero-point motion is large, and its effect on the force constants is left out. In our test, r²SCAN gave LiH 1.5 times its measured conductivity, and NaH 3 times a pressed pellet's.", "A separate calculation of its harmonic spectrum, by frozen waves, found no imaginary mode at its own wavevectors."]}, "run_times": {"this_property": ["Drawing of randomly displaced supercells: 2 s on 4 vCPUs (AMD EPYC).", "r²SCAN single point, 102 runs: from 6 s (36 atoms, 6 k-points) to 17 s (60 atoms, 6 k-points) on 4 vCPUs (AMD EPYC), summing to 20 min.", "r²SCAN single point, 20 runs: from 4 s (60 atoms, 2×2×2 k-mesh) to 10 s (48 atoms, 12 k-points) on 16 vCPUs, summing to 2.2 min.", "r²SCAN DFPT permittivity and Born charges with their ground state (12 atoms, 80 k-points, further k-points of its own for the field's response): 10 s on 16 vCPUs (AMD EPYC).", "phono3py and FourPhonon, phonon Boltzmann transport with three-phonon scattering and randomly sampled four-phonon processes, after a fit of force constants to given forces (12 atoms, 770 three-phonon q-points): 4.0 min on 16 vCPUs (Intel Xeon).", "Together these used 3.0 vCPU-hours."]}}